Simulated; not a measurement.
{"formula": "K2VF5·H2O", "space_group": "C2/c", "property": "relaxed structure and formation energy", "method": {"name": "r²SCAN+U (U = 1 eV on V)", "program": "dft", "known_error": "On oxides and halides with a U in our tests, it missed measured formation enthalpies by 0.03 eV per atom and volumes by 1% on average. Its competing phases and elements may have used one too. Put on one zero, their energies agreed within 0.13 meV per atom in nine of ten, but about one magnetic run in fifty ended in another state."}, "notes": ["A learned potential took the relaxation's first steps, and DFT finished it. No distortion of lower symmetry was looked for, except any that an order of spins or orbitals brings, so the crystal may be unstable against one.", "The hull is built from a list of measured and predicted phases of these elements, in the same method. Most of those were relaxed by a learned potential and then loosely by DFT, which in a few left the potential's cell as it was.", "The energies of the metals with a U, and of O₂, F₂ and Cl₂, each have a shift that is fitted to measured formation enthalpies.", "In our tests on fluorides of Cr and Co, the method favoured the metal's higher valence by about 0.2 eV per metal atom, which bears on the energy above the hull.", "A label such as F1 counts that element's sites, in the structure's order.", "The formation energy is relative to bcc K, V's fitted energy, O₂'s fitted energy, H₂ molecules and F₂'s fitted energy.", "Our list of phases has no other structure of this formula, so none was compared.", "In our tests on five chlorides and bromides, the gap in r²SCAN with a U was up to 1.5 eV too narrow. We have tested no fluoride, whose gap may be several eV too narrow.", "r²SCAN+U can choose the wrong magnetic order, or give one to a crystal that really has none."], "caution": "Some of these results are doubtful; see the notes after them.", "values": {"formation_energy_eV_per_atom": -2.632, "energy_above_hull_meV_per_atom": 0, "band_gap_eV": 1.83, "gap_is_direct": true, "least_direct_gap_eV": 1.83, "density_g_per_cm3": 2.69, "volume_Å3_per_atom": 13.56, "magnetic_order": "ferromagnetic", "kind_of_order_is_decided_in_this_method": false, "net_moment_μB_per_formula_unit": 2.0, "dimensions_of_bonding": 3, "is_polar": false, "nearest_neighbours_Å": {"O–H": 0.98, "H–F": 1.59, "V–F": 1.91, "K–F": 2.66}, "neighbours": {"K": "7 F at 2.66 to 2.80 Å and 1 O at 3.16 Å", "V": "5 F (2 at 1.91, 2 at 1.93 and 1 at 1.98 Å) and 1 O at 2.09 Å [VF₅O octahedron]", "O": "2 H at 0.98 Å (112° apart), 1 V at 2.09 Å and 2 K at 3.16 Å", "H": "1 O at 0.98 Å, facing 1 F at 1.59 Å (O–H···F 169°)", "F1": "1 V at 1.98 Å and 4 K (2 at 2.74 and 2 at 2.78 Å)", "F2": "1 H at 1.59 Å (bonded to another atom), 1 V at 1.93 Å and 2 K at 2.66 and 2.73 Å", "F3": "1 V at 1.91 Å and 3 K (1 at 2.67, 1 at 2.69 and 1 at 2.80 Å)"}, "shortest_distances_of_other_pairs_Å": {"K–V": 3.54, "K–K": 3.8}, "lowest_mixture_of_other_formulas": [{"formula": "K5V3F14", "space_group": "P4/mnc", "share_of_atoms": 0.5, "formation_energy_eV_per_atom": -3.207, "structure_is_from": "the Materials Project"}, {"formula": "H2O", "space_group": "Cmc2_1", "share_of_atoms": 0.273, "formation_energy_eV_per_atom": -1.094, "structure_is_from": "the Materials Project"}, {"formula": "K3VF6", "space_group": "P2_1/c", "share_of_atoms": 0.227, "formation_energy_eV_per_atom": -3.169, "structure_is_by_analogy": true}], "energy_above_that_mixture_meV_per_atom": -9}, "measured": ["Measured at an unlisted temperature: a = 9.733 Å, b = 7.911 Å, c = 7.980 Å and β = 96.58° (Lian et al., Acta Crystallographica C, 2003; COD 2013809). The relaxed volume is 2.2% smaller. In the measured cell, the relaxed fractional coordinates put every atom within 0.14 Å of its measured place.", "Measured: volume 13.87 Å³/atom (293 K, diffraction)."], "structure": {"cell": {"a": 9.617, "b": 7.991, "c": 7.845, "beta": 98.14}, "sites": [["K", "8f", 0.1994, 0.0047, 0.0367], ["V", "4e", 0, 0.2977, 0.25], ["O", "4e", 0, 0.5587, 0.25], ["H", "8f", 0.0297, 0.3729, 0.6574], ["F", "4e", 0, 0.0501, 0.25], ["F", "8f", 0.0807, 0.2958, 0.4893], ["F", "8f", 0.1846, 0.3036, 0.1865]], "relaxed_in": "r²SCAN+U (U = 1 eV on V)", "before_relaxation": {"source": "a measured one from the Crystallography Open Database", "space_group": "C2/c", "cell": {"a": 9.733, "b": 7.911, "c": 7.98, "beta": 96.58}, "sites": [["K", "8f", 0.1991, 0.0032, 0.0303], ["V", "4e", 0, 0.2968, 0.25], ["O", "4e", 0, 0.558, 0.25], ["H", "8f", 0.0234, 0.3827, 0.6674], ["F", "4e", 0, 0.0498, 0.25], ["F", "8f", 0.0703, 0.2964, 0.4855], ["F", "8f", 0.1853, 0.3024, 0.1937]]}}, "notes_on_the_results": {"notes": ["The lowest orders that were compared lie within 1 meV per magnetic atom of each other, so in this method the crystal would order only below about 10 K, if at all, unless other pairs of spins couple more strongly.", "The relaxed crystal is itself among the listed phases, one from the Materials Project, and the Materials Project or the COD lists a sample in its space group.", "The magnetic order is undecided, since the lowest states are too close to rank with confidence.", "Occupations of the d shells' natural orbitals, out of 1 for each spin, with U = 1 eV on V: V, majority 0.99 × 2, 0.23, 0.18, 0.12 and minority 0.19, 0.17, 0.10, 0.07, 0.06.", "The electrons with a U may settle in several states, and this is the lowest that a search found in this cell.", "The band gap is direct, at the zone-boundary point k = (1, 0, 0). Both edges of the gap belong to the majority spin. Here k is in the reciprocal axes of the conventional cell."]}, "run_times": {"relaxation_and_ground_state": ["The learned potential PET-OMat, first guess at the structure, which DFT may not use (22 atoms): 8 s on 4 vCPUs (Intel Xeon).", "r²SCAN+U single point, 7 runs (22 atoms): from 10 s (32 k-points, light settings) to 26 s (32 k-points, spin-polarised, light settings) on 4 vCPUs (AMD EPYC), summing to 1.9 min.", "r²SCAN+U single point, 11 runs (spin-polarised): from 11 s (44 atoms, 16 k-points, light settings) to 35 s (44 atoms, 72 k-points) on 16 vCPUs (AMD EPYC), summing to 3.1 min.", "r²SCAN+U search for the lowest filling of the orbitals, 2 runs (22 atoms, 8 k-points, spin-polarised, light settings): 8 to 86 s each on 4 vCPUs (AMD EPYC).", "r²SCAN+U relaxation (22 atoms, 36 k-points, spin-polarised, 7 steps): 16 s on 16 vCPUs (AMD EPYC).", "r²SCAN+U single point with band energies, 2 runs (22 atoms, 144 k-points, spin-polarised): 18 s (bands at 13 k-points) and 23 s (bands at 88 k-points) on 16 vCPUs (AMD EPYC).", "Together these used 80 vCPU-minutes."]}}